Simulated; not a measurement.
{"formula": "NaPN2", "space_group": "I-42d", "property": "band gap under pressure", "method": {"name": "r²SCAN, from cells of slightly less and more volume with the shape and atoms relaxed, at 0 K", "program": "dft", "known_error": "In our tests of r²SCAN on nine mostly stiff crystals without moments, the gap's dE/d ln V was on average 1.0 eV from the measured one and its dE/dP 7 meV per GPa, though a soft crystal's error per GPa can be many times that."}, "notes": ["The remaining notes are on the crystal's structure and ground state.", "The measured crystal that matches it was made under high pressure, and may be only metastable at normal pressure.", "The gap in r²SCAN is typically 20 to 30% too narrow, by our tests."], "values": {"gap_slope_with_pressure_meV_per_GPa": 14.4, "gap_slope_with_log_volume_eV": -2.02, "least_direct_gap_slope_with_log_volume_eV": -3.38, "hydrostatic_bulk_modulus_GPa": 141}, "structure": {"cell": {"a": 4.959, "c": 6.983}, "sites": [["Na", "4a", 0, 0, 0], ["P", "4b", 0, 0, 0.5], ["N", "8d", 0.3741, 0.25, 0.125]], "relaxed_in": "r²SCAN", "starting_structure": "a measured one from the Crystallography Open Database"}, "ground_state": {"method": "r²SCAN", "program": "dft", "energy_above_hull_meV_per_atom": 0, "band_gap_eV": 5.3, "magnetic_order": "none"}, "notes_on_the_results": {"notes": ["With 2% less and more volume (steps of 0.02 in ln V), and the shape and atoms relaxed, the pressure changes by +2.91 and −2.72 GPa, which is a bulk modulus of 141 GPa. Each 1% of volume changes a by 0.25% and c by 0.50%.", "The r²SCAN gap changes by +40 meV when squeezed and by −41 meV when stretched, so dE/d ln V is −2.02 eV and dE/dP is 14.4 meV per GPa.", "The least direct gap changes by +67 meV when squeezed and by −68 meV when stretched, so its dE/d ln V is −3.38 eV and its dE/dP is 24.0 meV per GPa."]}, "run_times": {"this_property": ["r²SCAN relaxation in a fixed cell, 5 runs (8 atoms, 432 k-points): from 11 s (1 step) to 20 s (3 steps) on 4 vCPUs (AMD EPYC), summing to 75 s.", "r²SCAN single point with band energies, 3 runs (8 atoms, 5×5×5 k-mesh): from 7 s (bands at 36 k-points) to 8 s (bands at 44 k-points) on 4 vCPUs (AMD EPYC), summing to 22 s.", "Together these used 6.5 vCPU-minutes."]}}